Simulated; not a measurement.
{"formula": "MgMnCu4", "space_group": "F-43m", "property": "relaxed structure and formation energy", "method": {"name": "r²SCAN", "program": "dft", "known_error": "On magnetic metals in our tests, it missed measured formation enthalpies by 0.08 eV per atom and volumes by 2% on average. Its competing phases and elements may have used any of our builds. Put on one zero, their energies agreed within 0.13 meV per atom in nine of ten, but about one magnetic run in fifty ended in another state."}, "notes": ["A learned potential took the relaxation's first steps, and DFT finished it. No distortion of lower symmetry was looked for, except any that an order of spins or orbitals brings, so the crystal may be unstable against one.", "The hull is built from a list of measured and predicted phases of these elements, in the same method. Most of those were relaxed by a learned potential and then loosely by DFT, which in a few left the potential's cell as it was.", "In our tests the cohesive energies of 22 transition metals missed by 0.4 eV per atom on average, and a compound carries its elements' errors in proportion.", "The states at the Fermi level are averaged over about 0.1 eV.", "The formation energy is relative to hcp Mg, antiferromagnetic δ-Mn (lower in r²SCAN than its usual form) and fcc Cu.", "Our list of phases has no other structure of this formula, so none was compared.", "r²SCAN can give a metal moments that are too large, or that the real one lacks, and can choose the wrong order."], "structure": {"cell": {"a": 6.869}, "sites": [["Mg", "4a", 0, 0, 0], ["Mn", "4c", 0.25, 0.25, 0.25], ["Cu", "16e", 0.6249, 0.6249, 0.6249]], "relaxed_in": "r²SCAN", "before_relaxation": {"source": "a calculated one from the Alexandria database", "space_group": "F-43m", "cell": {"a": 6.914}, "sites": [["Mg", "4a", 0, 0, 0], ["Mn", "4c", 0.25, 0.25, 0.25], ["Cu", "16e", 0.6249, 0.6249, 0.6249]]}}, "values": {"formation_energy_eV_per_atom": -0.067, "energy_above_hull_meV_per_atom": 26, "cohesive_energy_eV_per_atom": 3.49, "band_gap_eV": 0.0, "states_at_fermi_level_per_eV_per_atom": 0.44, "unenhanced_sommerfeld_coefficient_mJ_per_K2_per_mol_of_atoms": 1.03, "density_g_per_cm3": 6.83, "volume_Å3_per_atom": 13.5, "magnetic_order": "ferromagnetic", "kind_of_order_is_decided_in_this_method": true, "net_moment_μB_per_formula_unit": 4.19, "dimensions_of_bonding": 3, "is_polar": false, "nearest_neighbours_Å": {"Cu–Cu": 2.43, "Mg–Cu": 2.85, "Mn–Cu": 2.85}, "neighbours": {"Mg": "12 Cu at 2.85 Å and 4 Mn at 2.97 Å", "Mn": "12 Cu at 2.85 Å and 4 Mg at 2.97 Å", "Cu": "6 Cu at 2.43 Å, 3 Mn at 2.85 Å and 3 Mg at 2.85 Å [icosahedron]"}, "lowest_mixture_of_other_formulas": [{"formula": "MgCu2", "space_group": "Fd-3m", "share_of_atoms": 0.5, "formation_energy_eV_per_atom": -0.126, "structure_is_from": "the Materials Project"}, {"formula": "MnCu4", "space_group": "I4/m", "share_of_atoms": 0.357, "formation_energy_eV_per_atom": -0.036, "structure_is_by_analogy": true}, {"formula": "Mn2Cu", "space_group": "I4/mmm", "share_of_atoms": 0.143, "formation_energy_eV_per_atom": -0.118, "structure_is_from": "our own calculations"}], "energy_above_that_mixture_meV_per_atom": 26}, "run_times": {"relaxation_and_ground_state": ["The learned potential PET-OMat, first guess at the structure, which DFT may not use (6 atoms): 10 s on 4 vCPUs (AMD EPYC).", "r²SCAN single point, 6 runs (spin-polarised): from 7 s (6 atoms, 5×5×5 k-mesh) to 30 s (12 atoms, 256 k-points, light settings) on 4 vCPUs (AMD EPYC), summing to 1.9 min.", "r²SCAN single point, 4 runs (spin-polarised): from 15 s (12 atoms, 490 k-points) to 48 s (24 atoms, 432 k-points) on 16 vCPUs (AMD EPYC), summing to 1.8 min.", "r²SCAN relaxation (6 atoms, 8×8×8 k-mesh, spin-polarised, 4 steps): 14 s on 4 vCPUs (AMD EPYC).", "r²SCAN relaxation, 2 runs (spin-polarised, 4 steps): 16 s (12 atoms, 490 k-points) and 72 s (24 atoms, 432 k-points) on 16 vCPUs (AMD EPYC).", "r²SCAN single point with band energies (6 atoms, 12×12×12 k-mesh, bands at 108 k-points, spin-polarised): 37 s on 4 vCPUs (AMD EPYC).", "Together these used 63 vCPU-minutes."]}}